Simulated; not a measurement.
{"material": "amorphous Hf₅₇Nb₂₃Ti₂₀ oxide", "nominal_atomic_percent": {"Hf": 18.3, "Nb": 7.38, "O": 67.9, "Ti": 6.42}, "how_its_cells_were_made": "The learned potential PET-MAD-S 1.6 cooled 6 melts of about 99 atoms (starting temperature 4300 to 4500 K) at 94 to 290 K/ps, with its pressure corrected to DFT's, to 45% of their starting temperature, and then to 300 K in a few ps. VASP, in r²SCAN+rVV10 without spin, then relaxed each glass's atoms and volume at 0 K. Springs kept the hot anions from pairing. So fast a quench leaves more disorder than a real glass has, and the composition may really crystallise or unmix.", "cell": "Number 3 of 6. One cell's values scatter about the glass's.", "atoms_in_the_cell": {"Hf": 18, "Nb": 8, "O": 68, "Ti": 6}, "structure": {"method": "A learned potential's quench, last relaxed in r²SCAN+rVV10 by our DFT code.", "cubic_cell_side_angstrom": 10.91, "positions_angstrom": {"Hf": [[9.51, 9.48, 5.37], [5.75, 4.78, 4.7], [5.41, 2.29, 1.7], [10.47, 7.92, 10.35], [0.32, 2.79, 7.54], [0.51, 4.34, 0.3], [7.44, 6.24, 0.04], [1.7, 7.83, 2.11], [8.67, 2.72, 10.18], [2.57, 9.61, 9.85], [8.53, 3.06, 5.63], [10.86, 1.27, 3.87], [0.8, 6.01, 5.48], [4.47, 10.04, 7.15], [8.17, 3.74, 2.39], [5.5, 1.27, 9.42], [2.21, 1.59, 1.45], [8.97, 8.98, 2.22]], "Nb": [[5.4, 2.4, 6.47], [2.64, 4.95, 3.04], [7.95, 8.71, 8.17], [3.32, 3.72, 9.52], [8.39, 6.49, 5.1], [3.74, 6.72, 10.74], [9.61, 5.26, 8.4], [5.38, 9.98, 1.52]], "O": [[2.43, 9.7, 7.66], [10.05, 5.67, 4.52], [0.48, 10.43, 5.46], [7.24, 2.79, 0.83], [4.94, 8.14, 6.62], [0.5, 9.46, 9.39], [9.18, 3.21, 7.59], [2.39, 9.51, 2.72], [4.66, 2.85, 8.24], [9.04, 7.96, 3.86], [8.59, 5.53, 6.76], [1.85, 6.99, 3.94], [9.7, 1.02, 10.25], [7.05, 9.2, 1.65], [10.62, 2.35, 5.65], [3.12, 9.22, 5.22], [6.59, 6.64, 4.65], [10.8, 8.52, 1.46], [6.36, 9.54, 8.16], [0.26, 5.04, 7.23], [7.87, 4.55, 4.4], [2.19, 3.4, 8.13], [3.9, 7.82, 9.1], [8.28, 8.03, 6.34], [4.49, 2.62, 10.73], [0.45, 0.94, 8.09], [3.35, 3.39, 2.22], [2.36, 7.09, 6.48], [6.6, 3.86, 6.44], [8.74, 7.64, 0.51], [3.28, 6.58, 1.73], [6.54, 0.94, 2.78], [1.88, 7.87, 10.86], [10.78, 5.94, 10.16], [5.52, 6.5, 0.35], [1.77, 4.43, 4.58], [8.87, 9.4, 9.69], [5.08, 9.75, 3.44], [7.3, 1.86, 9.12], [2.06, 1.06, 3.76], [0.01, 7.98, 5.95], [4.71, 5.79, 6.43], [9.18, 10.18, 7.31], [9.64, 3.71, 0.98], [7.78, 5.57, 1.79], [4.21, 8.95, 0.5], [7.05, 1.69, 5.43], [4.4, 3.19, 5.16], [5.67, 0.74, 7.43], [9.11, 2.43, 3.7], [8.18, 4.79, 9.7], [9.4, 7.18, 8.64], [1.92, 2.9, 10.79], [0.42, 2.0, 2.09], [6.03, 3.7, 2.95], [5.84, 0.48, 0.34], [4.03, 0.73, 2.17], [4.13, 5.85, 3.99], [6.76, 7.04, 8.74], [2.1, 0.09, 0.19], [4.58, 0.42, 5.36], [1.08, 5.34, 1.98], [7.62, 10.04, 4.81], [4.12, 10.69, 9.09], [9.81, 10.47, 3.38], [2.48, 5.24, 10.49], [10.57, 3.6, 9.41], [4.48, 5.35, 9.19]], "Ti": [[3.31, 10.64, 3.82], [1.53, 9.1, 6.19], [6.32, 0.18, 4.38], [10.15, 10.8, 8.94], [3.8, 7.17, 5.42], [5.1, 6.75, 8.02]]}}, "density": {"method": "The volume that VASP's r²SCAN+rVV10 gave after the learned potential's quench.", "known_error": "It was 4% from the measured density (root mean square) in 45 oxide glasses and dense films.", "g_per_cm3": 6.82}, "thermal_conductivity": {"method": "Calculated by the harmonic theory of Allen and Feldman, in r²SCAN+rVV10 without spin, by our plane-wave PAW DFT code. That relaxed the cell's atoms again at its volume, to 0.003 eV/Å, and found its force constants by perturbation theory, at 500 eV and Γ. They were interpolated to 4×4×4 wavevectors, with the long-ranged forces of the Born charges. A mode's diffusivity sums its couplings to the others by the heat flux, and we gave that sum's delta function a Gaussian's standard deviation of 1.1 meV, which is four spacings of the lower half of the modes. The modes have Bose–Einstein statistics, and the structure is frozen at every temperature. Anharmonicity, the long free paths of sound waves, any electrons' heat and a film's interfaces are left out.", "known_error": "It usually reads low, and it failed its check on films. For about 55 bulk oxide glasses at room temperature, it gave a median 0.8 of the measured value, and 0.65 to 1.1 for eight in ten. About a quarter of those were measured as diffusivities, which we multiplied by our own heat capacities. For 19 oxide and nitride films the median was 0.8 too, but that range was 0.5 to 1.6, and it predicted the changes between one laboratory's films no better than assuming none. In–Zn and In–Ga–Zn oxides read 0.45 to 0.75, and no oxide of Hf or Zr could be checked. Other temperatures are nearly unchecked, and the cold values can be much lower still, as Si₃N₄'s was at 100 K.", "cautions": ["Some of these results are doubtful; see the notes after them."], "at_300_k_w_per_m_k": 0.788, "along_x_y_and_z_at_300_k_w_per_m_k": [0.846, 0.722, 0.796], "by_temperature_w_per_m_k": {"100 K": 0.391, "150 K": 0.536, "200 K": 0.645, "250 K": 0.727, "300 K": 0.788, "400 K": 0.867, "500 K": 0.913, "600 K": 0.941}, "notes_on_the_results": {"cautions": ["In this cell, some interpolated modes away from Γ are imaginary, and are left out."]}}, "dielectric_response": {"method": "Perturbation theory in r²SCAN+rVV10 by our DFT code, on a shifted 2×2×2 mesh, with the ions' part from the harmonic modes at Γ. One soft mode can dominate that part in a cell.", "known_error": "These weren't themselves checked against measurements. In 356 oxide cells both constants were a median 2% above those of a method in VASP, whose static constant erred by about 25% against measured oxides. That one was 1.6 to 1.8 times too high for five of nine films with much La or Zr, and only 0.4 to 0.6 of the four highest measured constants, those of Nb₂O₅, SrTa₂O₆, LaLuO₃ and a bismuth borate.", "electronic_dielectric_constant": 4.48, "static_dielectric_constant": 18.4, "mean_born_charges_e": {"Hf": 5.18, "Nb": 5.84, "O": -2.46, "Ti": 4.6}}, "notes_on_the_results": {"remarks": ["1 of the 6 melts showed Bragg peaks at first, and ended amorphous only when cooled again, faster."]}, "run_times": ["r²SCAN+rVV10 relaxation, perturbation theory with a field and Allen–Feldman sums in our DFT code (100 atoms): 868 s on 16 vCPUs (AMD EPYC)."]}